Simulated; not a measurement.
{"formula": "CdCr2O4", "space_group": "Fd-3m", "property": "refractive index and optical absorption", "method": {"name": "r²SCAN+U by independent particles, moved to HSE06's gap, without excitons, local fields, phonons or spin–orbit coupling", "program": "dft", "known_error": "We have no test on magnets, and in our tests on 54 other crystals with direct gaps over 1.2 eV, it missed the refractive index measured below the gap by 3% on average."}, "notes": ["In a magnet one shift for all transitions is crude, and those within an ion's own shell, which colour many such crystals, are missing.", "The onsets share the error of HSE06's gap. In our tests on 44 magnetic insulators of 3d metals, HSE06 missed the measured gap, mostly an edge of absorption, by 0.7 eV on average, and was usually too wide.", "Coordinates of k are in the reciprocal axes of the conventional cell.", "The remaining notes are on the crystal's structure and ground state.", "In our tests on oxides, the gap in r²SCAN with a U missed measured ones by 0.5 eV on average, and was about as often too wide as too narrow.", "r²SCAN+U can choose the wrong magnetic order, or give one to a crystal that really has none."], "structure": {"origin_choice": 2, "cell": {"a": 8.625}, "sites": [["Cd", "8a", 0.125, 0.125, 0.125], ["Cr", "16d", 0.5, 0.5, 0.5], ["O", "32e", 0.2685, 0.2685, 0.2685]], "relaxed_in": "r²SCAN+U (U = 1 eV on Cr)", "starting_structure": "a measured one from the Crystallography Open Database"}, "values": {"refractive_index_at_long_wavelengths": 2.09, "electronic_permittivity": 4.36, "refractive_index_at_589_nm": 2.14, "abbe_number": 27, "onset_of_direct_absorption_at_1_per_μm_eV": 4.12, "onset_above_band_gap_eV": 0.31, "onset_of_direct_absorption_at_10_per_μm_eV": 4.39, "direct_absorption_at_589_nm_per_μm": 0, "efficiency_of_an_ideal_solar_cell_0.5_μm_thick_by_direct_absorption_percent": 0.0}, "measured": ["The measured electronic permittivity is 4.6, by infrared reflectivity, on a single crystal (Kant et al., arXiv:0906.3639, 2009).", "Measured: electronic permittivity 4.6 (cubic spinel, single crystal, infrared reflectivity fit)."], "ground_state": {"method": "r²SCAN+U", "program": "dft", "energy_above_hull_meV_per_atom": 0, "magnetic_order": "ferromagnetic"}, "notes_on_the_results": {"notes": ["Every transition is moved up by 1.43 eV, which makes the least direct gap 4.04 eV, as in HSE06. The band gap in HSE06 is 3.81 eV, and without a phonon or the flip of a spin nothing is absorbed between the two.", "The transition across r²SCAN+U's least direct gap, at a point near k = (0.95, 0, 0), is weak: its Kane energy 2|p|²/m is 0.02 eV, as a mean over polarisations. Several states lie at each end, and the Kane energy is summed over those at one end. The first transition at that point whose mean Kane energy is 1 eV or more lies 1.98 eV higher.", "Up to 11 eV, the mean ε₂, smoothed, has peaks of 8.1 at 7.5 eV and 5.6 at 9.5 eV."]}, "run_times": {"this_property": ["HSE06 single point with band energies (14 atoms, 4×4×4 k-mesh, bands at 2 k-points, spin-polarised): 40 s on 16 vCPUs (AMD EPYC).", "r²SCAN+U single point with independent-particle optics, 2 runs (14 atoms, 6×6×6 k-mesh, spin-polarised): 32 s (1 k-point for the optics, 42 empty bands) and 4.9 min (58 empty bands) on 4 vCPUs (AMD EPYC).", "Together these used 32 vCPU-minutes."]}}